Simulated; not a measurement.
{"formula": "Sr2CuRhO5", "space_group": "Cmc2_1", "property": "altermagnetism and spin splitting", "method": {"name": "r²SCAN+U (U = 3 eV on Cu)", "program": "dft", "known_error": "Its classing of a given order agreed with a second analysis for all 137 antiferromagnets in our tests, so it is as sure as the calculated order and structure."}, "notes": ["These values belong to the calculated collinear order, which may well not be the real one, and another order would have others.", "The remaining notes are on the crystal's structure and ground state.", "r²SCAN+U can choose the wrong magnetic order, or give one to a crystal that really has none.", "Where Cu is beyond divalent, the gap and the moments can be false: r²SCAN with a U gave both to LaCuO₃, whose films are paramagnetic metals (Wang et al., arXiv:2504.07369, 2025)."], "caution": "The crystal's structure or ground state is in some doubt; see the notes after the results.", "values": {"is_altermagnet": false, "largest_spin_moment_within_a_sphere_μB": 0.55, "best_other_order_less_best_altermagnet_meV_per_magnetic_atom": -7.5}, "structure": {"cell": {"a": 3.334, "b": 14.555, "c": 9.608}, "sites": [["Sr", "4a", 0, 0.1208, 0], ["Sr", "4a", 0, 0.1236, 0.4014], ["Cu", "4a", 0, 0.4611, 0.2294], ["Rh", "4a", 0, 0.2145, 0.6951], ["O", "4a", 0, 0.0736, 0.6747], ["O", "4a", 0, 0.288, 0.066], ["O", "4a", 0, 0.2916, 0.324], ["O", "4a", 0, 0.349, 0.6982], ["O", "4a", 0, 0.4956, 0.4177]], "relaxed_in": "r²SCAN+U (U = 3 eV on Cu)", "starting_structure": "a calculated one from the Alexandria database"}, "ground_state": {"method": "r²SCAN+U", "program": "dft", "energy_above_hull_meV_per_atom": 95, "magnetic_order": "antiferromagnetic"}, "notes_on_the_results": {"notes": ["In the calculated order, spins are opposed in half of the Cu–Rh pairs at 3.07 Å and in all of the Cu–Cu pairs at 3.33 Å. The real crystal's pattern can be another.", "It isn't an altermagnet, since a translation takes one spin's atoms to the other's, which makes the two spins' bands the same at every k-point. Of the orders that were searched, the best altermagnet lies 7.5 meV per Cu or Rh atom higher.", "The remaining notes are on the crystal's structure and ground state.", "In its magnetic order, a distortion strains the crystal by up to 0.3% and shifts atoms by up to 0.05 Å, which is averaged out in the structure that is given.", "The crystal has moments on Rh, which has no U, and in our tests on such compounds so narrow a gap in r²SCAN+U was typically a seventh of HSE06's.", "The ground state leaves out spin–orbit coupling, which is strong on Rh, and can change or remove the moments, and with them the order and any gap."]}}